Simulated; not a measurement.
{"formula": "NiRhPd4", "space_group": "C2/m", "property": "electric field gradients and quadrupole couplings", "method": {"name": "r²SCAN", "program": "our DFT code", "known_error": "In our tests on 74 crystals, none a known magnet or with a U, 83 quadrupole couplings lay typically 10% from the measured ones, but small ones can be far off, and in four salts with nearly degenerate d orbitals Fe's Mössbauer splittings were mostly 1.6 to 3 times too large."}, "notes": ["The gradients are for atoms at rest. Vzz is the tensor's principal value of largest size. A coupling is the size of eQVzz/h, for the isotope's tabulated quadrupole moment Q (Stone, IAEA, INDC(NDS)-0833, 2021). A site's number counts its element's sites in the structure's order.", "The gradient at Ni is less sure than the known error says. In our repeats of gradients over 0.3 × 10²¹ V/m² that passed our other checks, our DFT code's and VASP's sizes differed by over a quarter at 17 of 48 sites of Ni and 12 of 44 of Ir, against 4% of all others.", "The gradients are those of the magnetic state, whose order, uneven filling of the orbitals or slight distortion can give a site a gradient or an asymmetry that the structure's symmetry forbids. Where it makes a site's atoms differ, the largest is given. An NQR line leaves out the hyperfine field of that order, which would split it.", "The remaining notes are on the crystal's structure and ground state.", "r²SCAN can give a metal moments that are too large, or that the real one lacks, and can choose the wrong order."], "caution": "Some of these results are doubtful; see the notes after them.", "values": {"sites": {"Ni": {"Vzz_1e21_V_per_m2": -3.2, "asymmetry": 0.52, "Vzz_axis": "towards a neighbouring Pd", "isotope": "61Ni", "quadrupole_coupling_size_MHz": 12.5, "highest_NQR_line_MHz": 6.54}, "Rh": {"Vzz_1e21_V_per_m2": -1.37, "asymmetry": 0.62}, "Pd1": {"Vzz_1e21_V_per_m2": 2.0, "asymmetry": 0.46, "isotope": "105Pd", "quadrupole_coupling_size_MHz": 32.0, "highest_NQR_line_MHz": 9.24}, "Pd2": {"Vzz_1e21_V_per_m2": 3.33, "asymmetry": 0.16, "isotope": "105Pd", "quadrupole_coupling_size_MHz": 53.2, "highest_NQR_line_MHz": 15.9}}}, "structure": {"cell": {"a": 14.15, "b": 2.728, "c": 4.714, "beta": 109.96}, "sites": [["Ni", "2a", 0, 0, 0], ["Rh", "2d", 0, 0.5, 0.5], ["Pd", "4i", 0.1642, 0, 0.8273], ["Pd", "4i", 0.3396, 0, 0.6803]], "relaxed_in": "r²SCAN", "starting_structure": "a calculated one from the Alexandria database"}, "ground_state": {"method": "r²SCAN", "program": "our DFT code", "energy_above_hull_meV_per_atom": 50, "magnetic_order": "ferromagnetic"}, "notes_on_the_results": {"notes": ["By Löwdin's projections, Ni's d orbitals hold 8.62 electrons, and dxy + dx²−y² − (dxz + dyz)/2 − dz² is −0.10, with z along the axis of Vzz. These counts move charge from anions to cations, so they compare only between sites with like neighbours, and to about 0.03 electron. A positive imbalance makes Vzz more positive, but uneven p orbitals, which aren't counted, often outweigh it.", "The gradient at Pd1 and Pd2 is what is left of large parts that cancel. In our repeats of gradients over 0.3 × 10²¹ V/m² that passed our other checks, our DFT code's and VASP's sizes differed by over a quarter at 3 of 36 sites of Pd and 12 of 55 of Pt.", "At Rh, Pd1 and Pd2, a coarser mesh of k-points may change the gradient by up to a quarter, or by 0.04 × 10²¹ V/m² where it is small.", "The remaining notes are on the crystal's structure and ground state.", "The ground state leaves out spin–orbit coupling, which is strong on Rh, and can change or remove the moments, and with them the order and any gap."]}, "run_times": {"this_property": ["Our DFT code, r²SCAN single point with electric field gradients, 2 runs (6 atoms, spin-polarised): 53 s (2,304 k-points) and 6.9 min (4,500 k-points) on 16 vCPUs.", "Our DFT code, r²SCAN single point (6 atoms, 972 k-points, spin-polarised): 30 s on 16 vCPUs (AMD EPYC).", "Together these used 2.2 vCPU-hours."]}}